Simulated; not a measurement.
{"formula": "YPdBi", "space_group": "F-43m", "property": "self-trapping of a carrier as a small polaron", "of": {"carrier": "hole"}, "method": {"name": "r²SCAN supercell at one k-point, searched from several distortions in PBEsol, with the carrier's self-interaction avoided by taking its energy from an orbital of the distorted, neutral cell and its forces from a run with a twentieth of it", "program": "VASP 6.6.1, with our DFT code for the permittivities", "known_error": "In 34 cases in oxides and halides, of which only three were free holes, it agreed with measurement on whether a carrier traps itself."}, "notes": ["A starting distortion around a single atom was calculated for Y, Bi and Pd. Much of the valence-band top lies on Pd.", "The values leave out spin–orbit coupling.", "The remaining notes are on the crystal's structure and ground state.", "The ground state's two gaps alone don't show whether spin–orbit coupling has inverted the bands.", "Without spin–orbit coupling, the gap in r²SCAN of a compound of Pb, Bi or Po can be far wider than the real one, as it is in PbTe and Bi₂Te₃.", "With spin–orbit coupling a gap in r²SCAN is usually too narrow, unless the bands are inverted, so it needn't be nearer the real one than the gap without."], "structure": {"cell": {"a": 6.686}, "sites": [["Y", "4a", 0, 0, 0], ["Pd", "4c", 0.25, 0.25, 0.25], ["Bi", "4b", 0.5, 0.5, 0.5]], "relaxed_in": "r²SCAN", "starting_structure": "a calculated one from the Materials Project"}, "values": {"trapping_energy_eV": 0.0}, "ground_state": {"method": "r²SCAN", "program": "our DFT code", "energy_above_hull_meV_per_atom": 0, "magnetic_order": "none"}, "notes_on_the_results": {"notes": ["The supercell has 48 atoms, and its images lie 11.6 Å apart. In that cell, at one mean-value k-point, away from Γ, VASP relaxed three starting distortions with PBEsol, in which none bound the hole, and then the likeliest of them with r²SCAN. In r²SCAN, at that k-point, the undistorted cell's highest filled orbital is 37% on Y, 35% on Bi and 29% on Pd, counting only what lies within spheres about the atoms.", "No self-trapped hole was found. From the likeliest starting structure it spread too far to count as localised in both functionals, even when the forces that it exerts on the atoms were artificially increased. So the trapping energy is given as 0. A large polaron, wider than the cell, isn't ruled out."]}, "run_times": {"this_property": ["Our DFT code, r²SCAN single point (3 atoms, 5×5×5 k-mesh): 5 s on 4 vCPUs (AMD EPYC).", "Our DFT code, r²SCAN DFPT permittivity and Born charges with their ground state (3 atoms, 5×5×5 k-mesh): 35 s on 4 vCPUs (AMD EPYC).", "Our DFT code, r²SCAN DFPT Γ-point phonons with their ground state (3 atoms, 5×5×5 k-mesh): 47 s on 4 vCPUs (AMD EPYC)."]}}